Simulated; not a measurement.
{"material": "amorphous B₁O₀.₉₁N₀.₃₉ on InAs", "family": "amorphous insulators on silicon, germanium and other cubic channels", "design": {"channel": "InAs", "host": "B", "guest": null, "share": 0.3, "nitrogen": 0.3}, "what": "one periodic stack of amorphous B₁O₀.₉₁N₀.₃₉ and InAs(001), with two interfaces", "formula": "In48As40B91N39O90", "method": "A stack is periodic, with two abrupt interfaces on InAs(001), and has no native oxide, interlayer, hydrogen or fixed charge. Both of the channel's faces end in In. The insulator has just enough extra anions to take the electrons of the faces' cut bonds. The insulator was melted and quenched between the faces by the learned potential PET-MAD, with every mass set to 25 u, under restraints that keep the channel whole, its back bonds free of anions, the anions apart and the film unpolarised. Then r²SCAN relaxed it for up to about eight steps at one k-point, with the channel's inner planes held, and lined up the two sides by the potentials at their atoms. The insulator's edges are medians over 6 cells of the glass alone, which PET-MAD quenched and r²SCAN relaxed. They are from PBE0 with 1/ε∞ of exact exchange, in one snapshot of PET-MAD's zero-point and 300 K vibrations. The channel's edges are HSE06's at r²SCAN's lattice, with the valence edge raised as spin–orbit coupling raises r²SCAN's. The code is our DFT code, but for the channel's lattice and spin–orbit shift and the glass's ε∞, which are VASP's.", "check_against_measurements": {"summary": "This method failed its check, against internal photoemission from one group on 12 channels and photoemission from seven groups on silicon. Between channels, a change in the insulator's conduction edge over the channel's valence edge was 0.68 eV off (root mean square), where 0.5 was allowed and predicting no change gives 0.70. A change of insulator was 0.69 eV off for electrons, against 0.64, and 0.87 for holes, against 0.92. Without silica, both were about twice as far off as predicting no change. Against internal photoemission, the conduction edges of insulators other than silica lay 0.5 eV too low on silicon, on average, and 0.5 eV too high on germanium. Barriers for holes were 0.7 eV too high on average, and Al₂O₃'s and HfO₂'s on silicon 0.9 to 2.3 eV too high. Nine of the alloy channels weren't compared, SiGe among them. The channel's gap, which the barrier for electrons subtracts, is unchecked, as are the density, the permittivity and the bonds.", "properties": {}}, "caveats": ["The potential feels no long-range field, and it sets where the ions near the interface end up, and so the interface's dipole. Melting eight pairs again in r²SCAN moved their mean barriers by up to 0.7 eV, and the standard errors leave that out.", "A stack has a gap if r²SCAN gives it over 0.3 eV at its one k-point. The others are averaged in, and the mean is unsound if they are the majority.", "By our own rule, a cell is partly crystallised if its cations' strongest Bragg peak is over half a perfect crystal's. Glassy ones have 0.15 to 0.4 of it, and some lie between.", "The hybrid's gaps of these glasses can miss those of real films by about 2 eV either way. Silica's is 9.9 eV against a measured 8.9 (Afanas'ev and Stesmans, 2000)."], "this_stack": {"electron_barrier_ev": null, "hole_barrier_ev": null, "r2scan_gap_at_one_k_point_ev": 0.047}, "mean_of_all_stacks": {"electron_barrier_ev": null, "hole_barrier_ev": null, "percent_with_a_gap": 10.0}, "partly_crystallised": false, "strongest_bragg_peak_of_the_cations": 0.075, "mean_atom_of_the_channel_faces": {"bonds_to_insulator_anions": 2.0, "bonds_to_insulator_cations": 0.062, "bonds_along_the_face": 0.125, "share_with_under_four_bonds": 0.062}, "largest_force_left_ev_angstrom": 0.118, "quench_ps": 13.8, "structure_from_learned_potential": {"lattice_angstrom": [[12.219, 0.0, 0.0], [0.0, 12.219, 0.0], [0.0, 0.0, 37.267]], "sites_fractional": [["In", 0.021, 0.0029, 0.4055], ["In", 0.2311, 0.2092, 0.4062], ["In", 0.0282, 0.5098, 0.4125], ["In", 0.3013, 0.7957, 0.4019], ["In", 0.4578, 0.9684, 0.4062], ["In", 0.7766, 0.2693, 0.3968], ["In", 0.5277, 0.5171, 0.4079], ["In", 0.7488, 0.7364, 0.4064], ["As", 0.1329, 0.3703, 0.3703], ["As", 0.3756, 0.1179, 0.3632], ["As", 0.1329, 0.8681, 0.3654], ["As", 0.3802, 0.6222, 0.3696], ["As", 0.6299, 0.3845, 0.3638], ["As", 0.8865, 0.1195, 0.3655], ["As", 0.6277, 0.8785, 0.3716], ["As", 0.889, 0.6214, 0.3686], ["In", 0.0056, 0.2552, 0.327], ["In", 0.2478, 0.9981, 0.3246], ["In", 0.001, 0.7499, 0.3265], ["In", 0.2514, 0.499, 0.3282], ["In", 0.5017, 0.2521, 0.3269], ["In", 0.75, 0.0004, 0.3276], ["In", 0.5037, 0.7512, 0.3281], ["In", 0.7584, 0.5076, 0.3258], ["As", 0.125, 0.125, 0.2869], ["As", 0.375, 0.375, 0.2869], ["As", 0.125, 0.625, 0.2869], ["As", 0.375, 0.875, 0.2869], ["As", 0.625, 0.125, 0.2869], ["As", 0.875, 0.375, 0.2869], ["As", 0.625, 0.625, 0.2869], ["As", 0.875, 0.875, 0.2869], ["In", 0.0, 0.0, 0.2459], ["In", 0.25, 0.25, 0.2459], ["In", 0.0, 0.5, 0.2459], ["In", 0.25, 0.75, 0.2459], ["In", 0.5, 0.0, 0.2459], ["In", 0.75, 0.25, 0.2459], ["In", 0.5, 0.5, 0.2459], ["In", 0.75, 0.75, 0.2459], ["As", 0.125, 0.375, 0.2049], ["As", 0.375, 0.125, 0.2049], ["As", 0.125, 0.875, 0.2049], ["As", 0.375, 0.625, 0.2049], ["As", 0.625, 0.375, 0.2049], ["As", 0.875, 0.125, 0.2049], ["As", 0.625, 0.875, 0.2049], ["As", 0.875, 0.625, 0.2049], ["In", 0.0, 0.25, 0.1639], ["In", 0.25, 0.0, 0.1639], ["In", 0.0, 0.75, 0.1639], ["In", 0.25, 0.5, 0.1639], ["In", 0.5, 0.25, 0.1639], ["In", 0.75, 0.0, 0.1639], ["In", 0.5, 0.75, 0.1639], ["In", 0.75, 0.5, 0.1639], ["As", 0.125, 0.125, 0.123], ["As", 0.375, 0.375, 0.123], ["As", 0.125, 0.625, 0.123], ["As", 0.375, 0.875, 0.123], ["As", 0.625, 0.125, 0.123], ["As", 0.875, 0.375, 0.123], ["As", 0.625, 0.625, 0.123], ["As", 0.875, 0.875, 0.123], ["In", 0.0089, 0.9954, 0.0816], ["In", 0.2457, 0.2531, 0.0813], ["In", 0.0057, 0.5006, 0.0798], ["In", 0.247, 0.7501, 0.0781], ["In", 0.4955, 0.9988, 0.0828], ["In", 0.7507, 0.2526, 0.0845], ["In", 0.4984, 0.5035, 0.0817], ["In", 0.7473, 0.7512, 0.0834], ["As", 0.1352, 0.3787, 0.0344], ["As", 0.3718, 0.1218, 0.0418], ["As", 0.124, 0.8786, 0.0323], ["As", 0.3787, 0.6217, 0.0337], ["As", 0.6275, 0.3738, 0.044], ["As", 0.8975, 0.1466, 0.0457], ["As", 0.6176, 0.8719, 0.0404], ["As", 0.8795, 0.6418, 0.0414], ["In", 0.0206, 0.2412, 0.9936], ["In", 0.2481, 0.0239, 0.9941], ["In", 0.9442, 0.8041, 0.9969], ["In", 0.3077, 0.4508, 0.9943], ["In", 0.506, 0.2429, 0.0041], ["In", 0.7545, 0.0226, 0.0187], ["In", 0.5275, 0.7247, 0.9932], ["In", 0.7592, 0.4997, 0.0084], ["B", 0.0852, 0.3345, 0.8321], ["O", 0.1205, 0.1247, 0.7653], ["O", 0.6404, 0.0194, 0.6229], ["O", 0.2459, 0.7377, 0.5507], ["O", 0.4434, 0.5695, 0.5257], ["O", 0.0152, 0.2897, 0.8081], ["B", 0.4134, 0.2987, 0.6756], ["O", 0.8563, 0.7295, 0.4563], ["O", 0.833, 0.3378, 0.7977], ["N", 0.6692, 0.002, 0.9363], ["B", 0.9431, 0.7966, 0.4451], ["O", 0.4142, 0.3422, 0.9735], ["B", 0.0572, 0.5311, 0.8172], ["O", 0.6461, 0.6025, 0.979], ["B", 0.2267, 0.9346, 0.6252], ["N", 0.6302, 0.6309, 0.4347], ["B", 0.6332, 0.6083, 0.9425], ["O", 0.1603, 0.3809, 0.6765], ["B", 0.4381, 0.0047, 0.9372], ["O", 0.3317, 0.6419, 0.6348], ["B", 0.5533, 0.8279, 0.8392], ["B", 0.6072, 0.0786, 0.9593], ["O", 0.8106, 0.382, 0.9072], ["O", 0.2103, 0.7627, 0.7395], ["N", 0.194, 0.0743, 0.4983], ["O", 0.4029, 0.3607, 0.7729], ["B", 0.4671, 0.0001, 0.807], ["O", 0.9687, 0.8863, 0.578], ["O", 0.5608, 0.8293, 0.7129], ["O", 0.7174, 0.529, 0.7222], ["O", 0.7555, 0.4007, 0.4679], ["B", 0.0709, 0.1577, 0.734], ["O", 0.8523, 0.6825, 0.6486], ["B", 0.7242, 0.0768, 0.6044], ["B", 0.8345, 0.2113, 0.5162], ["O", 0.9312, 0.7268, 0.9455], ["N", 0.5668, 0.0603, 0.7919], ["B", 0.4483, 0.5849, 0.5631], ["B", 0.4244, 0.1922, 0.8379], ["O", 0.0315, 0.1754, 0.4798], ["N", 0.8448, 0.0343, 0.6755], ["B", 0.2532, 0.5356, 0.4574], ["B", 0.1156, 0.6862, 0.4636], ["B", 0.6613, 0.8156, 0.6967], ["B", 0.4188, 0.9588, 0.6312], ["B", 0.0747, 0.9156, 0.5746], ["B", 0.6309, 0.6237, 0.5855], ["B", 0.2487, 0.2874, 0.867], ["O", 0.2215, 0.5679, 0.682], ["O", 0.9403, 0.7481, 0.7028], ["B", 0.4965, 0.5456, 0.7436], ["B", 0.1218, 0.1131, 0.47], ["B", 0.3427, 0.7836, 0.5396], ["O", 0.6134, 0.5855, 0.8404], ["O", 0.3223, 0.7332, 0.689], ["B", 0.7229, 0.2898, 0.4703], ["O", 0.1092, 0.9319, 0.5389], ["O", 0.69, 0.2333, 0.4417], ["O", 0.3131, 0.9385, 0.6457], ["N", 0.6565, 0.9389, 0.87], ["O", 0.6507, 0.1351, 0.9869], ["O", 0.0919, 0.6261, 0.5448], ["O", 0.7351, 0.2405, 0.5028], ["O", 0.447, 0.4738, 0.7217], ["O", 0.3358, 0.5985, 0.4724], ["O", 0.4823, 0.8959, 0.8217], ["B", 0.7662, 0.4662, 0.928], ["N", 0.9259, 0.2904, 0.5186], ["B", 0.3414, 0.4189, 0.5674], ["O", 0.2739, 0.428, 0.4485], ["B", 0.8203, 0.1397, 0.6576], ["B", 0.4146, 0.2455, 0.5476], ["B", 0.3067, 0.0338, 0.8473], ["O", 0.8079, 0.4087, 0.5532], ["O", 0.6712, 0.4169, 0.8153], ["O", 0.1504, 0.5564, 0.7925], ["B", 0.8188, 0.4938, 0.7111], ["N", 0.3677, 0.5266, 0.5828], ["O", 0.894, 0.536, 0.4571], ["B", 0.8791, 0.3262, 0.6828], ["B", 0.3049, 0.4171, 0.9112], ["N", 0.0733, 0.5821, 0.9292], ["O", 0.4188, 0.0086, 0.5978], ["B", 0.9531, 0.7421, 0.7399], ["B", 0.8872, 0.6684, 0.6836], ["B", 0.4287, 0.1688, 0.4492], ["B", 0.1413, 0.3498, 0.7117], ["B", 0.2052, 0.4722, 0.6629], ["B", 0.0929, 0.0254, 0.7801], ["O", 0.4964, 0.091, 0.954], ["O", 0.0296, 0.8116, 0.7549], ["O", 0.3828, 0.9823, 0.7739], ["N", 0.1411, 0.0888, 0.4329], ["O", 0.1609, 0.261, 0.8465], ["O", 0.6322, 0.7698, 0.8212], ["B", 0.168, 0.536, 0.934], ["B", 0.0316, 0.254, 0.5061], ["O", 0.2387, 0.4715, 0.6274], ["B", 0.7842, 0.0739, 0.555], ["O", 0.5062, 0.184, 0.5423], ["N", 0.3155, 0.228, 0.5259], ["N", 0.826, 0.453, 0.9609], ["O", 0.4932, 0.5315, 0.7797], ["O", 0.1593, 0.7278, 0.4945], ["B", 0.4183, 0.3823, 0.8601], ["O", 0.6855, 0.5407, 0.9187], ["B", 0.9109, 0.2585, 0.801], ["O", 0.9826, 0.4742, 0.5355], ["B", 0.5906, 0.1875, 0.5682], ["O", 0.4715, 0.4231, 0.449], ["B", 0.1636, 0.6969, 0.5298], ["N", 0.556, 0.6956, 0.9326], ["O", 0.8917, 0.5631, 0.6961], ["O", 0.8866, 0.1511, 0.7958], ["O", 0.5027, 0.9253, 0.6513], ["B", 0.8088, 0.9321, 0.6607], ["O", 0.7187, 0.7187, 0.7041], ["B", 0.0875, 0.0678, 0.9401], ["B", 0.8447, 0.4362, 0.45], ["O", 0.8504, 0.106, 0.527], ["B", 0.4091, 0.3704, 0.7349], ["O", 0.993, 0.084, 0.7214], ["B", 0.7226, 0.3278, 0.8014], ["B", 0.3128, 0.5484, 0.6157], ["B", 0.1368, 0.8309, 0.755], ["N", 0.2178, 0.9929, 0.8601], ["B", 0.6148, 0.9466, 0.6478], ["O", 0.9378, 0.2791, 0.9473], ["B", 0.7934, 0.6346, 0.6225], ["O", 0.6717, 0.5363, 0.5663], ["N", 0.6855, 0.1225, 0.5677], ["B", 0.9997, 0.582, 0.5295], ["N", 0.1756, 0.9364, 0.7704], ["B", 0.5923, 0.4802, 0.8308], ["N", 0.556, 0.6399, 0.7298], ["O", 0.5253, 0.6518, 0.5789], ["N", 0.9627, 0.586, 0.8139], ["B", 0.998, 0.6527, 0.9374], ["O", 0.0967, 0.2462, 0.7145], ["O", 0.4048, 0.7626, 0.7444], ["B", 0.1414, 0.0026, 0.8848], ["O", 0.2322, 0.3392, 0.8992], ["N", 0.1562, 0.4203, 0.7404], ["N", 0.1483, 0.9303, 0.6032], ["O", 0.8927, 0.3813, 0.422], ["B", 0.3894, 0.6357, 0.502], ["B", 0.1565, 0.4895, 0.7658], ["N", 0.3884, 0.2877, 0.7103], ["N", 0.8343, 0.9234, 0.9746], ["B", 0.591, 0.1717, 0.8031], ["O", 0.7454, 0.6151, 0.4923], ["B", 0.4506, 0.4363, 0.7947], ["O", 0.3402, 0.973, 0.9489], ["N", 0.4101, 0.3285, 0.5747], ["N", 0.6966, 0.8898, 0.6694], ["N", 0.1495, 0.5847, 0.4478], ["B", 0.909, 0.0511, 0.8114], ["B", 0.2318, 0.3122, 0.5279], ["N", 0.8744, 0.2098, 0.6837], ["N", 0.3642, 0.2547, 0.4438], ["B", 0.3119, 0.7529, 0.7249], ["N", 0.0667, 0.0152, 0.9095], ["N", 0.3009, 0.0203, 0.5425], ["B", 0.6455, 0.0066, 0.7713], ["N", 0.8131, 0.0071, 0.585], ["O", 0.2589, 0.4119, 0.5423], ["N", 0.8341, 0.0017, 0.8346], ["O", 0.0471, 0.7554, 0.4447], ["B", 0.3706, 0.9653, 0.5678], ["B", 0.7505, 0.9716, 0.8532], ["B", 0.8687, 0.36, 0.9405], ["B", 0.3751, 0.3726, 0.4486], ["N", 0.1168, 0.1147, 0.9704], ["N", 0.8305, 0.5322, 0.6053], ["O", 0.7128, 0.9621, 0.7521], ["O", 0.9363, 0.6471, 0.5083], ["O", 0.8891, 0.6788, 0.7604], ["O", 0.869, 0.8891, 0.6332], ["B", 0.879, 0.6371, 0.796], ["O", 0.5726, 0.249, 0.5986], ["O", 0.4784, 0.0783, 0.4503], ["B", 0.2895, 0.6476, 0.6689], ["B", 0.9061, 0.3929, 0.5365], ["N", 0.3947, 0.0782, 0.8313], ["B", 0.282, 0.1173, 0.5205], ["O", 0.6745, 0.2318, 0.7893], ["B", 0.6758, 0.6656, 0.8236], ["O", 0.3988, 0.4369, 0.8922], ["O", 0.0905, 0.4433, 0.8394], ["N", 0.4374, 0.3096, 0.6419], ["O", 0.7721, 0.645, 0.8081], ["N", 0.2656, 0.4922, 0.9388], ["O", 0.5037, 0.7689, 0.8698], ["N", 0.4798, 0.4328, 0.8323], ["B", 0.9102, 0.1056, 0.6983], ["O", 0.9136, 0.8892, 0.4286], ["O", 0.8427, 0.385, 0.7124], ["B", 0.1932, 0.9937, 0.5272], ["B", 0.6678, 0.6293, 0.7194], ["B", 0.7596, 0.9548, 0.9523], ["B", 0.4752, 0.2998, 0.6074], ["O", 0.696, 0.6781, 0.6098], ["O", 0.3928, 0.8572, 0.561], ["B", 0.2838, 0.9595, 0.7724], ["B", 0.5079, 0.7459, 0.7293], ["O", 0.5284, 0.2197, 0.8287], ["B", 0.862, 0.6299, 0.4802], ["N", 0.9025, 0.3798, 0.6499], ["B", 0.8851, 0.9287, 0.5991], ["O", 0.4948, 0.9579, 0.9087], ["O", 0.0085, 0.9997, 0.8013], ["B", 0.6782, 0.6166, 0.4659], ["B", 0.7704, 0.4908, 0.5743], ["N", 0.3607, 0.277, 0.8543], ["O", 0.7729, 0.1625, 0.6268], ["B", 0.5297, 0.7332, 0.9004], ["B", 0.6081, 0.9653, 0.9028], ["O", 0.1268, 0.3012, 0.5168], ["B", 0.8769, 0.4545, 0.6283], ["O", 0.3917, 0.7474, 0.5087]]}, "structure_after_r2scan": {"lattice_angstrom": [[12.219, 0.0, 0.0], [0.0, 12.219, 0.0], [0.0, 0.0, 37.267]], "sites_fractional": [["In", 0.0095, 0.9951, 0.4067], ["In", 0.2103, 0.2063, 0.4139], ["In", 0.0191, 0.5077, 0.4155], ["In", 0.2983, 0.7925, 0.4044], ["In", 0.4487, 0.9708, 0.409], ["In", 0.7715, 0.2652, 0.3992], ["In", 0.5233, 0.5176, 0.4112], ["In", 0.7446, 0.7421, 0.4082], ["As", 0.1267, 0.3684, 0.3729], ["As", 0.3623, 0.124, 0.3674], ["As", 0.13, 0.8669, 0.3665], ["As", 0.3786, 0.6208, 0.3703], ["As", 0.6251, 0.383, 0.366], ["As", 0.8818, 0.1184, 0.3659], ["As", 0.6209, 0.8815, 0.3727], ["As", 0.8829, 0.6207, 0.3703], ["In", 0.0036, 0.2538, 0.3282], ["In", 0.2475, 0.9977, 0.3262], ["In", 0.9982, 0.747, 0.3278], ["In", 0.2482, 0.4955, 0.3299], ["In", 0.4972, 0.2485, 0.3289], ["In", 0.7468, 0.9982, 0.3283], ["In", 0.5022, 0.7506, 0.3291], ["In", 0.755, 0.5039, 0.3274], ["As", 0.125, 0.125, 0.2869], ["As", 0.375, 0.375, 0.2869], ["As", 0.125, 0.625, 0.2869], ["As", 0.375, 0.875, 0.2869], ["As", 0.625, 0.125, 0.2869], ["As", 0.875, 0.375, 0.2869], ["As", 0.625, 0.625, 0.2869], ["As", 0.875, 0.875, 0.2869], ["In", 0.0, 0.0, 0.2459], ["In", 0.25, 0.25, 0.2459], ["In", 0.0, 0.5, 0.2459], ["In", 0.25, 0.75, 0.2459], ["In", 0.5, 0.0, 0.2459], ["In", 0.75, 0.25, 0.2459], ["In", 0.5, 0.5, 0.2459], ["In", 0.75, 0.75, 0.2459], ["As", 0.125, 0.375, 0.2049], ["As", 0.375, 0.125, 0.2049], ["As", 0.125, 0.875, 0.2049], ["As", 0.375, 0.625, 0.2049], ["As", 0.625, 0.375, 0.2049], ["As", 0.875, 0.125, 0.2049], ["As", 0.625, 0.875, 0.2049], ["As", 0.875, 0.625, 0.2049], ["In", 0.0, 0.25, 0.1639], ["In", 0.25, 0.0, 0.1639], ["In", 0.0, 0.75, 0.1639], ["In", 0.25, 0.5, 0.1639], ["In", 0.5, 0.25, 0.1639], ["In", 0.75, 0.0, 0.1639], ["In", 0.5, 0.75, 0.1639], ["In", 0.75, 0.5, 0.1639], ["As", 0.125, 0.125, 0.123], ["As", 0.375, 0.375, 0.123], ["As", 0.125, 0.625, 0.123], ["As", 0.375, 0.875, 0.123], ["As", 0.625, 0.125, 0.123], ["As", 0.875, 0.375, 0.123], ["As", 0.625, 0.625, 0.123], ["As", 0.875, 0.875, 0.123], ["In", 0.0067, 0.9956, 0.0821], ["In", 0.2436, 0.2559, 0.0814], ["In", 0.0046, 0.5019, 0.0802], ["In", 0.244, 0.7515, 0.0792], ["In", 0.4954, 0.9997, 0.0832], ["In", 0.748, 0.2538, 0.0848], ["In", 0.4992, 0.502, 0.082], ["In", 0.7463, 0.7522, 0.0831], ["As", 0.1306, 0.3812, 0.0348], ["As", 0.3712, 0.1248, 0.0436], ["As", 0.1189, 0.8772, 0.0337], ["As", 0.3754, 0.6237, 0.0376], ["As", 0.6267, 0.373, 0.0435], ["As", 0.8938, 0.1463, 0.047], ["As", 0.6164, 0.8747, 0.0406], ["As", 0.8841, 0.6469, 0.0419], ["In", 0.0131, 0.2428, 0.9953], ["In", 0.2399, 0.027, 0.9987], ["In", 0.9404, 0.8095, 0.9961], ["In", 0.3042, 0.4593, 0.9966], ["In", 0.5033, 0.2417, 0.0039], ["In", 0.7519, 0.0259, 0.0176], ["In", 0.5205, 0.7261, 0.9975], ["In", 0.7633, 0.5027, 0.0106], ["B", 0.0732, 0.2939, 0.8433], ["O", 0.081, 0.0799, 0.7661], ["O", 0.5778, 0.9946, 0.6263], ["O", 0.2342, 0.7333, 0.5549], ["O", 0.3999, 0.5504, 0.5306], ["O", 0.0054, 0.2172, 0.8293], ["B", 0.3778, 0.304, 0.6833], ["O", 0.8511, 0.7216, 0.4577], ["O", 0.8346, 0.2986, 0.8163], ["N", 0.6575, 0.9955, 0.9363], ["B", 0.9345, 0.7896, 0.4456], ["O", 0.4041, 0.3433, 0.9774], ["B", 0.0329, 0.4899, 0.8194], ["O", 0.6414, 0.602, 0.9859], ["B", 0.1636, 0.8941, 0.6316], ["N", 0.6261, 0.6342, 0.4363], ["B", 0.6187, 0.5991, 0.9495], ["O", 0.1196, 0.331, 0.6782], ["B", 0.4259, 0.0015, 0.9415], ["O", 0.3013, 0.5944, 0.6444], ["B", 0.5503, 0.8285, 0.8496], ["B", 0.5999, 0.0759, 0.9588], ["O", 0.78, 0.3628, 0.9136], ["O", 0.1583, 0.7221, 0.7429], ["N", 0.1345, 0.051, 0.5048], ["O", 0.3856, 0.3361, 0.783], ["B", 0.4468, 0.9896, 0.817], ["O", 0.9033, 0.8659, 0.5844], ["O", 0.5034, 0.8235, 0.7239], ["O", 0.6659, 0.5267, 0.7307], ["O", 0.7436, 0.3943, 0.4693], ["B", 0.0181, 0.1139, 0.7376], ["O", 0.8005, 0.6607, 0.6581], ["B", 0.6645, 0.0607, 0.6126], ["B", 0.8034, 0.2144, 0.5229], ["O", 0.9392, 0.7338, 0.9455], ["N", 0.542, 0.0564, 0.8008], ["B", 0.4027, 0.5599, 0.5682], ["B", 0.4195, 0.1754, 0.8526], ["O", 0.9833, 0.1595, 0.4806], ["N", 0.7843, 0.0125, 0.6841], ["B", 0.2443, 0.5384, 0.4579], ["B", 0.1066, 0.6876, 0.4672], ["B", 0.6018, 0.81, 0.7064], ["B", 0.3514, 0.9313, 0.6392], ["B", 0.0121, 0.8891, 0.5809], ["B", 0.5903, 0.599, 0.5913], ["B", 0.2508, 0.2915, 0.877], ["O", 0.1875, 0.5131, 0.6894], ["O", 0.8986, 0.7258, 0.71], ["B", 0.4635, 0.5316, 0.7552], ["B", 0.0782, 0.0979, 0.4746], ["B", 0.3312, 0.7796, 0.5433], ["O", 0.5992, 0.5739, 0.8456], ["O", 0.293, 0.674, 0.7003], ["B", 0.709, 0.2837, 0.4721], ["O", 0.048, 0.9081, 0.5457], ["O", 0.6842, 0.2235, 0.4434], ["O", 0.2503, 0.8923, 0.6526], ["N", 0.6297, 0.9008, 0.8752], ["O", 0.647, 0.1335, 0.9859], ["O", 0.079, 0.6206, 0.5489], ["O", 0.7081, 0.2371, 0.5055], ["O", 0.3768, 0.4805, 0.7398], ["O", 0.3273, 0.6006, 0.4731], ["O", 0.4707, 0.8875, 0.8313], ["B", 0.7484, 0.4552, 0.933], ["N", 0.8992, 0.2893, 0.5209], ["B", 0.2895, 0.3969, 0.57], ["O", 0.2649, 0.4321, 0.4477], ["B", 0.7538, 0.1196, 0.6683], ["B", 0.3539, 0.2164, 0.5554], ["B", 0.2812, 0.028, 0.8538], ["O", 0.7885, 0.4029, 0.5581], ["O", 0.6873, 0.4094, 0.8272], ["O", 0.1112, 0.5044, 0.7906], ["B", 0.7628, 0.4806, 0.7199], ["N", 0.3189, 0.5014, 0.5866], ["O", 0.8852, 0.5285, 0.4599], ["B", 0.8101, 0.3059, 0.6942], ["B", 0.3155, 0.4357, 0.9152], ["N", 0.1154, 0.64, 0.9249], ["O", 0.3444, 0.9906, 0.6079], ["B", 0.9198, 0.7225, 0.7464], ["B", 0.8443, 0.645, 0.6916], ["B", 0.4101, 0.1676, 0.4541], ["B", 0.0986, 0.2918, 0.7123], ["B", 0.1648, 0.4261, 0.6668], ["B", 0.0692, 0.9866, 0.7858], ["O", 0.4884, 0.0904, 0.9554], ["O", 0.9924, 0.7986, 0.7604], ["O", 0.3547, 0.9651, 0.7866], ["N", 0.1194, 0.0821, 0.4384], ["O", 0.1637, 0.2477, 0.8599], ["O", 0.6207, 0.7602, 0.8295], ["B", 0.1986, 0.5787, 0.9336], ["B", 0.9948, 0.2472, 0.5035], ["O", 0.192, 0.4374, 0.631], ["B", 0.7387, 0.0781, 0.5651], ["O", 0.4448, 0.151, 0.5529], ["N", 0.2626, 0.2022, 0.5306], ["N", 0.8242, 0.4504, 0.9629], ["O", 0.5161, 0.4795, 0.7827], ["O", 0.1492, 0.722, 0.4989], ["B", 0.4275, 0.3699, 0.8683], ["O", 0.6634, 0.5259, 0.9261], ["B", 0.8982, 0.2077, 0.8191], ["O", 0.9622, 0.4715, 0.5401], ["B", 0.5305, 0.1682, 0.577], ["O", 0.4627, 0.4164, 0.4494], ["B", 0.1517, 0.6917, 0.5342], ["N", 0.5398, 0.6837, 0.9403], ["O", 0.8438, 0.542, 0.7057], ["O", 0.8576, 0.106, 0.8137], ["O", 0.4397, 0.9072, 0.6589], ["B", 0.7438, 0.9143, 0.6676], ["O", 0.6653, 0.7186, 0.715], ["B", 0.0757, 0.0625, 0.9452], ["B", 0.835, 0.4295, 0.4523], ["O", 0.8143, 0.1207, 0.5419], ["B", 0.3699, 0.3662, 0.7465], ["O", 0.9218, 0.0581, 0.7328], ["B", 0.7228, 0.3089, 0.8162], ["B", 0.2718, 0.5126, 0.6213], ["B", 0.1024, 0.8018, 0.7602], ["N", 0.191, 0.9808, 0.864], ["B", 0.5506, 0.9294, 0.6536], ["O", 0.9162, 0.2645, 0.9515], ["B", 0.7458, 0.61, 0.6313], ["O", 0.6418, 0.5214, 0.5702], ["N", 0.6334, 0.1166, 0.5756], ["B", 0.9875, 0.577, 0.5329], ["N", 0.1549, 0.8981, 0.7771], ["B", 0.5955, 0.4657, 0.8371], ["N", 0.5073, 0.6355, 0.7433], ["O", 0.4825, 0.6196, 0.5855], ["N", 0.9487, 0.5631, 0.8219], ["B", 0.0232, 0.6857, 0.9339], ["O", 0.0504, 0.1896, 0.7133], ["O", 0.3467, 0.7545, 0.754], ["B", 0.118, 0.9906, 0.8896], ["O", 0.2333, 0.3667, 0.9042], ["N", 0.1173, 0.3507, 0.7439], ["N", 0.0838, 0.8953, 0.6102], ["O", 0.886, 0.375, 0.4249], ["B", 0.371, 0.6269, 0.506], ["B", 0.1161, 0.4303, 0.7655], ["N", 0.3588, 0.2933, 0.7181], ["N", 0.8268, 0.926, 0.9745], ["B", 0.5797, 0.1566, 0.8176], ["O", 0.7379, 0.6119, 0.4945], ["B", 0.4588, 0.3994, 0.8013], ["O", 0.3297, 0.9731, 0.955], ["N", 0.3466, 0.3017, 0.5817], ["N", 0.6319, 0.8787, 0.6768], ["N", 0.1395, 0.5878, 0.4496], ["B", 0.893, 0.0027, 0.8229], ["B", 0.1913, 0.2953, 0.5257], ["N", 0.8017, 0.1883, 0.6963], ["N", 0.3451, 0.2543, 0.4496], ["B", 0.265, 0.7146, 0.7327], ["N", 0.05, 0.0017, 0.917], ["N", 0.2379, 0.9998, 0.5507], ["B", 0.6114, 0.008, 0.7759], ["N", 0.7598, 0.0014, 0.5934], ["O", 0.2198, 0.3932, 0.5411], ["N", 0.8254, 0.939, 0.8455], ["O", 0.0415, 0.7632, 0.4492], ["B", 0.3182, 0.953, 0.5743], ["B", 0.7323, 0.9202, 0.8597], ["B", 0.8507, 0.3484, 0.9441], ["B", 0.363, 0.3721, 0.4499], ["N", 0.1083, 0.1136, 0.9748], ["N", 0.7865, 0.508, 0.6147], ["O", 0.6751, 0.9643, 0.7552], ["O", 0.9294, 0.6425, 0.5101], ["O", 0.8684, 0.6526, 0.7688], ["O", 0.8005, 0.873, 0.6392], ["B", 0.864, 0.6195, 0.8047], ["O", 0.5127, 0.2315, 0.607], ["O", 0.4577, 0.076, 0.4548], ["B", 0.2584, 0.5932, 0.6783], ["B", 0.8852, 0.3911, 0.5398], ["N", 0.3767, 0.0694, 0.8425], ["B", 0.2234, 0.0926, 0.5267], ["O", 0.6596, 0.2224, 0.8042], ["B", 0.6635, 0.6579, 0.8319], ["O", 0.4132, 0.4391, 0.8979], ["O", 0.0591, 0.404, 0.8421], ["N", 0.3909, 0.3155, 0.6487], ["O", 0.7678, 0.64, 0.822], ["N", 0.2844, 0.5179, 0.9423], ["O", 0.4837, 0.7506, 0.8771], ["N", 0.4903, 0.4039, 0.8385], ["B", 0.8419, 0.0837, 0.7089], ["O", 0.8984, 0.8744, 0.4253], ["O", 0.7754, 0.3693, 0.723], ["B", 0.1323, 0.9715, 0.5346], ["B", 0.6176, 0.6281, 0.7302], ["B", 0.7531, 0.9531, 0.9509], ["B", 0.4162, 0.2865, 0.6136], ["O", 0.6489, 0.6515, 0.6179], ["O", 0.3747, 0.8624, 0.5625], ["B", 0.2642, 0.9218, 0.7801], ["B", 0.4531, 0.7385, 0.7405], ["O", 0.5305, 0.1878, 0.8492], ["B", 0.8549, 0.6242, 0.4824], ["N", 0.842, 0.3554, 0.6616], ["B", 0.8242, 0.9129, 0.6056], ["O", 0.4778, 0.9446, 0.9146], ["O", 0.9935, 0.963, 0.8108], ["B", 0.6723, 0.6168, 0.4677], ["B", 0.7398, 0.4767, 0.5801], ["N", 0.3627, 0.2684, 0.8673], ["O", 0.7028, 0.1426, 0.6381], ["B", 0.5088, 0.715, 0.9072], ["B", 0.5883, 0.947, 0.9069], ["O", 0.0969, 0.2936, 0.5059], ["B", 0.8236, 0.4271, 0.638], ["O", 0.3848, 0.7361, 0.5143]]}, "definitions": "The barrier for holes is the channel's valence edge less the insulator's, and that for electrons is the insulator's conduction edge less the channel's. By our own rule, the glass's valence edge passes over one filled level for every 20 anions, which in oxides usually puts it 0.2 to 0.7 eV under the highest, and with nitrogen can put it further. Its conduction edge passes over up to as many empty levels that are spread over fewer than ten atoms.", "notes_on_the_results": {"why_null": "Most of this design's stacks have no gap, so charge can cross their interfaces and pin the line-up. The mean barriers are left null, as are those of each stack with no gap."}, "run_times": ["r²SCAN and HSE06 on the channel's crystal in our DFT code (8 atoms): 52 s on 16 vCPUs (AMD EPYC).", "melt, quench and vibrations of the glass with PET-MAD, 6 runs (136 atoms): 3,403 to 3,578 s each on 4 vCPUs (AMD EPYC).", "r²SCAN relaxation of the glass in our DFT code, 6 runs (136 atoms): 225 to 454 s each on 16 vCPUs (AMD EPYC).", "levels of the glass in our DFT code, once with HSE06 and twice with dielectric-dependent PBE0, 6 runs (136 atoms): 219 to 426 s each on 16 vCPUs (AMD EPYC, Intel Xeon).", "melt and quench of the insulator on the channel with PET-MAD, 10 runs (308 atoms): 629 to 2,347 s each on 16 vCPUs (AMD EPYC, Intel Xeon).", "r²SCAN relaxation of the stack in our DFT code, 10 runs (308 atoms): 593 to 1,280 s each on 16 vCPUs (Intel Xeon)."]}